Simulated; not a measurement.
{"formula": "Rh2MnAl", "space_group": "Fm-3m", "property": "phonon-limited electrical resistivity", "method": {"name": "Harmonic phonons and their coupling to each spin's electrons by linear response in PBEsol, without spin–orbit coupling, and then the Boltzmann equation with the spins held in the ground state's order, whose result our own script scales to the converged plasma energies", "program": "dft", "known_error": "It leaves out magnons and disorder of the spins, and in our tests it gave 0.24 to 0.79 times the measured resistivities of seven magnets that are ordered at 300 K, and Fe's current a polarisation of 21%, against 77% measured in a film (arXiv:2412.20531)."}, "notes": ["The mesh of phonons stands for a supercell 12 Å wide.", "The resistivity that is given without an axis is the inverse of the conductivity's mean over directions, any mean free path is a mean too, and each plasma energy a root mean square.", "Magnons and disorder of the spins are left out. They add to the resistivity and mix the two spins' currents, the more so the nearer the ordering temperature is, which isn't calculated here.", "A magnet's phonons are interpolated plainly, with no correction from the mesh for the Fermi surface, which can put λ a fifth or more off.", "These numbers are for spins that are held in order, which can itself make directions differ. If the real crystal orders only below 300 K, or not at all, then at 300 K its current isn't polarised, and any disordered moments may scatter more than the phonons do.", "It's in PBEsol since the DFT code's linear response in r²SCAN doesn't take magnets.", "The remaining notes are on the crystal's structure and ground state.", "r²SCAN can give a metal moments that are too large, or that the real one lacks, and can choose the wrong order."], "caution": "Some of these results are doubtful; see the notes after them.", "values": {"resistivity_300K_microohm_cm": 21, "principal_resistivity_300K_microohm_cm": [20, 20, 24], "current_weighted_mean_free_path_300K_nm": 8.7, "size_of_the_currents_spin_polarisation_percent": 0, "carriers_by_spin": {"each": {"plasma_energy_eV": 2.4, "states_at_fermi_level_per_eV_per_atom": 0.29, "electron_phonon_coupling_lambda": 0.21, "transport_electron_phonon_coupling": 0.23}}}, "structure": {"cell": {"a": 6.013}, "sites": [["Rh", "8c", 0.25, 0.25, 0.25], ["Mn", "4a", 0, 0, 0], ["Al", "4b", 0.5, 0.5, 0.5]], "relaxed_in": "r²SCAN", "starting_structure": "a calculated one from the Materials Project"}, "ground_state": {"method": "r²SCAN", "program": "dft", "energy_above_hull_meV_per_atom": 0, "magnetic_order": "antiferromagnetic"}, "notes_on_the_results": {"notes": ["The values aren't for the structure given, but for the one to which it relaxes again in PBEsol, where its volume is 2.3% smaller. The moments within its atoms' spheres are 11% below the ground state's.", "The two spins conduct alike along every direction, so the current isn't polarised.", "Any mean free path isn't scaled to the converged plasma energies, and its convergence wasn't checked. With an eighth of the points on the mesh for the Fermi surface, the resistivity differs by up to 5%. For any spin that carries much of the current, the full mesh's density of states is within 3% of the converged one. The phonons' own mesh wasn't refined. At q = (0.25, 0.25, 0.75) and q = (0.25, 0.25, −0.25) in the reciprocal axes of the cell that is given, where a distortion would double the magnetic cell, the phonons are merely interpolated, so an instability there could be missed."]}, "run_times": {"this_property": ["PBEsol single point, 2 runs (8 atoms, spin-polarised): 4 s (108 k-points) and 14 s (864 k-points) on 4 vCPUs.", "PBEsol relaxation (8 atoms, 392 k-points, spin-polarised, 5 steps): 9 s on 16 vCPUs (AMD EPYC).", "PBEsol DFPT electron–phonon coupling with its ground state and Boltzmann resistivity (8 atoms, 432 k-points, 16-point q-mesh, 8,192-point fine k- and q-mesh, spin-polarised): 38 min on 60 vCPUs (Intel Xeon).", "Together these used 38 vCPU-hours."]}}